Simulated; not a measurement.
{"series": "Guests put into the same voids of amorphous Mo₂C, in which only the guest changes", "guest": "K", "host": "amorphous Mo₂C", "what": "One extra K atom, put in turn into each cell's roomiest void and the roomiest that lies 4.5 Å or more from that, and the lowest way that was found out of the place in which it comes to rest. That can be the site of a host atom, which it has pushed away. These are single hops, often uphill or with neighbours moving too, and not a path across the film.", "method": "Plane-wave PAW DFT in our DFT code, in neutral cells at the host's own lattice, with a Gaussian smearing of 0.1 eV and no vibrational terms. r²SCAN relaxed the atoms to about 0.025 eV/Å, and ran climbing-image elastic bands to 0.06, at the one k-point (¼, ¼, ¼) and without the program's default test that a top has only one unstable direction. Its energies are single points with a search for lower electronic states, on a shifted 2×2×2 mesh, with a smooth cutoff centred on 510 eV, and are extrapolated to no smearing. PBEsol and RPBE have the same structures, scaled to the host's volume in that functional, with no relaxation or search of their own, so a very low barrier can come out negative. They start from r²SCAN's state, or for a foreign guest from V to Ni afresh, with a moment on it.", "search": "The learned potential PET-MAD-S 1.6 let the guest fall, up to six times, to any lower state that it found within 2 Å or behind a barrier under 0.3 eV. It then pulled it in up to 16 directions until it rested in a well 2 Å or more away, and relaxed up to six of those paths. r²SCAN ran up to four of the lowest. From r²SCAN's start, another learned potential then made bands to up to 32 points around the guest, and r²SCAN ran up to three of the lowest. Where r²SCAN met a lower start, both searches proposed again from there, for up to six rounds in all. r²SCAN's lowest band from the last start that moves the guest 1.8 Å or more is given, with any that ends in a well preferred.", "definitions": "The solution energy is the cell's with the guest, less the host's and that of an atom of the guest's element. Where the host relaxed to a lower state once the guest was taken out, that state is the reference (host_settled_by_eV). The barrier is the path's top over its start, and the top over the element is the sum of those two. Any settling of the glass along the path counts in its top and end. An element's reference is its crystal, relaxed in each functional: body-centred cubic K. A rate is (kT/h) exp(−barrier/kT), with that prefactor assumed, for a guest that is already at the start. It ignores the hop back, and so is no rate of diffusion. Neighbours lie within 0.45 Å of the sum of the two covalent radii. Charges and volumes are Bader's, and are null where the program warned of unstable basins at or beside the guest, and for Be, whose charges proved erratic. Moments are Hirshfeld's, and in a host that is otherwise no magnet a small one on the cell alone may be an artefact. atoms_near lists those within 3.6 Å of the guest, by their x, y and z from it in Å. band is at the one k-point, and gives each image's distance of the guest from its start in Å, and its energy in eV. Of the other bands, an unfinished one was usually stopped as too high, so its top is no saddle, and one to no well ends under 0.05 eV below its top. band's_warnings are the program's own codes. estimated_change_at_a_relaxed_volume_eV comes from the pressures and the bulk modulus, and isn't included in any value.", "lab_check": "This missed its check. It rests on three loose measurements of Cu's activation energy, with a mark of 25% on average. The last probably includes the energy of solution, and our mean top over the element is 58% under it. We found no value that we could use for amorphous Ta–N, Ta–Si–N, Ti–Si–N, W–N or a carbide. In 32 scored cases in metallic glasses the same barrier was on average 53% off, and too low in all. So these single hops' barriers and rates shouldn't be taken for those of long-range diffusion. No solution energy was checked.", "known_errors": "Sites differ, so in nitrides and carbides a case's mean solution energy has a standard error of about 0.24 eV (34% of its typical size), and its mean barrier one of 0.23 eV (18%). In other hosts those are 0.16 eV (26%) and 0.18 eV (16%). A missed path leaves a barrier too high, and a missed site leaves a solution energy too high and usually its barrier too low. A settling of the glass that no run exposed counts as binding, and leaves a solution energy too low. The later rounds of the search lowered the first round's top by over 0.1 eV in 161 of 791 voids. In 5% of hops the motion across the top is chiefly the host's, so the barrier of the guest's own step may differ. In 15 cases, a search twice as hard from another seed moved 90 solution energies by a mean of 0.24 eV (31% of their mean size): 22 down and 14 up by over 0.1 eV, and at worst by 2.0. It moved 88 barriers by a mean of 0.29 eV (22% of their mean size): 22 down and 24 up by over 0.1 eV, and at worst by 2.5. It moved those 15 cases' mean barriers by a mean of 0.16 eV (12% of their mean size). Going from the one k-point to the mesh moved 1309 barriers of voids and vacancies by a mean of 0.05 eV (5% of their mean size), and a 3×3×3 mesh then moved 16 voids' barriers by a mean of 0.02 eV (1% of their mean size). VASP's r²SCAN, on the same structures, differed from 23 barriers by a mean of 0.005 eV (0.5% of their mean size). The test of a top's order left 13 voids' barriers unchanged, 12 of them in metallic glasses. Three more, in trial cells of nitrides, gave no comparison, as the repeat found a lower start. No larger cell was tried.", "the_host": {"cells": "3 periodic cells with no surface, chosen from four or five for a low energy and no strong Bragg peak, though so small a cell can be partly ordered or demixed. Learned potentials quenched them from the melt (NEP89, under 1 GPa, at about 40 and 200 K/ps). The learned PET-MAD-S 1.6 annealed each briefly and kept whichever of 470 or more local disturbances, swaps of unlike atoms among them, lowered it, and r²SCAN relaxed it to about zero stress. Such a glass can still settle further, and a deposited film can be more porous, less pure or crystalline.", "atoms_in_a_cell": {"C": 36, "Mo": 72}, "in_r²SCAN_without_spin": {"density_g_cm3": 9.02, "one_cell's_rough_bulk_modulus_GPa": 280, "states_at_the_Fermi_level_per_eV_and_atom": 0.53, "mean_Bader_charges_e": {"C": -1.48, "Mo": 0.74}}}, "over_the_voids": {"solution_energy_eV": {"count": 6, "mean": {"r²SCAN": 4.28, "PBEsol": 4.4, "RPBE": 4.67}, "r²SCAN's_range": [2.01, 6.42], "r²SCAN's_standard_error": 0.67, "methods'_agreement_beyond_0.05_eV": {"on_each_member's_sign": {"agree": 6, "disagree": 0}, "on_each_pair's_order": {"agree": 15, "disagree": 0}}}, "barrier_eV": {"count": 5, "mean": {"r²SCAN": 4.09, "PBEsol": 4.08, "RPBE": 3.91}, "r²SCAN's_range": [2.02, 7.19], "r²SCAN's_standard_error": 1.0, "methods'_agreement_beyond_0.05_eV": {"on_each_member's_sign": {"agree": 5, "disagree": 0}, "on_each_pair's_order": {"agree": 10, "disagree": 0}}}, "top_over_the_element_eV": {"count": 5, "mean": {"r²SCAN": 8.26, "PBEsol": 8.4, "RPBE": 8.45}, "r²SCAN's_range": [6.67, 11.04], "r²SCAN's_standard_error": 0.75, "methods'_agreement_beyond_0.05_eV": {"on_each_member's_sign": {"agree": 5, "disagree": 0}, "on_each_pair's_order": {"agree": 9, "disagree": 1}}}}, "voids": [{"cell": 1, "took_the_site_of_a_host_atom": "Mo", "solution_energy_eV": {"r²SCAN": 3.85, "PBEsol": 3.99, "RPBE": 4.36}, "barrier_eV": {"r²SCAN": 7.19, "PBEsol": 7.2, "RPBE": 6.99}, "top_over_the_element_eV": {"r²SCAN": 11.04, "PBEsol": 11.19, "RPBE": 11.35}, "end_over_start_eV": {"r²SCAN": 6.03, "PBEsol": 6.15, "RPBE": 5.87}, "log10_of_the_hop's_rate_per_s": {"100 °C": {"r²SCAN": -84.2, "PBEsol": -84.4, "RPBE": -81.5, "spread": 2.9}, "400 °C": {"r²SCAN": -40.7, "PBEsol": -40.8, "RPBE": -39.2, "spread": 1.6}}, "in_r²SCAN": {"start's_distance_from_the_void_Å": 1.5, "at_the_start": {"neighbours": {"C": {"count": 5, "shortest_Å": 2.47, "mean_Å": 2.77}, "Mo": {"count": 15, "shortest_Å": 2.75, "mean_Å": 3.27}}, "charge_e": 0.58, "volume_Å³": 13.1, "moment_μB": 0.0, "atoms_near": "C 0.47 -0.19 -2.41; C -0.86 2.15 -1.22; C -1.78 0.58 1.96; Mo -1.22 2.34 0.79; Mo -1.15 -1.56 2.00; C -0.19 -2.81 0.05; Mo 0.98 -2.09 -1.64; Mo 2.37 1.32 1.34; Mo 1.50 -0.96 2.60; Mo 2.56 0.55 -1.82; Mo -3.13 -0.28 0.60; C 0.90 2.85 1.18; Mo -1.97 -2.49 -0.88; Mo 1.24 2.93 -1.02; Mo -0.17 1.10 3.21; C -3.03 -0.61 -1.48; Mo -0.01 1.69 -3.06; Mo -1.52 -0.89 -3.04"}, "host_atoms_displaced_over_1_Å_at_the_start": {"C": 1, "Mo": 4}, "rise_in_the_cell's_pressure_on_insertion_GPa": 3.99, "estimated_change_at_a_relaxed_volume_eV": {"solution_energy": -0.24, "barrier": -0.46}, "at_the_top": {"neighbours": {"C": {"count": 2, "shortest_Å": 2.41, "mean_Å": 2.68}, "Mo": {"count": 13, "shortest_Å": 2.28, "mean_Å": 3.16}}, "charge_e": 0.36, "volume_Å³": 12.6, "moment_μB": 0.0, "atoms_near": "Mo -0.42 1.64 1.53; C -2.02 -0.50 -1.21; Mo -0.52 -2.39 0.10; Mo 1.67 0.83 -1.61; Mo 2.02 0.50 2.04; C 2.92 0.33 0.20; Mo -0.98 0.35 -2.86; Mo 1.01 -2.11 -2.02; Mo -2.95 0.97 0.62; Mo 2.66 -1.71 -0.17; C 1.64 2.62 1.54; Mo -3.06 -1.73 0.15"}, "moving_most_across_the_top": "the guest", "at_the_end": {"neighbours": {"C": {"count": 3, "shortest_Å": 2.58, "mean_Å": 2.84}, "Mo": {"count": 14, "shortest_Å": 2.34, "mean_Å": 3.15}}, "charge_e": 0.44, "volume_Å³": 12.5, "moment_μB": 0.0}, "jump_Å": 3.76, "neighbours_left_behind": 14, "other_atoms_that_moved_over_1_Å": ["Mo 2.1", "C 1.5"], "band": [[0.0, 0.0], [0.0, 0.05], [0.0, 0.2], [0.1, 0.58], [0.7, 2.08], [1.3, 3.75], [2.2, 6.18], [2.7, 6.84], [3.2, 7.12], [3.5, 6.52], [3.8, 6.06]], "moved_with_spin": false, "rise_in_the_cell's_pressure_from_start_to_top_GPa": 2.82}}, {"cell": 1, "solution_energy_eV": {"r²SCAN": 5.58, "PBEsol": 5.66, "RPBE": 6.02}, "barrier_eV": {"r²SCAN": 2.08, "PBEsol": 1.94, "RPBE": 1.9}, "top_over_the_element_eV": {"r²SCAN": 7.67, "PBEsol": 7.61, "RPBE": 7.93}, "end_over_start_eV": {"r²SCAN": 1.33, "PBEsol": 1.44, "RPBE": 1.22}, "log10_of_the_hop's_rate_per_s": {"100 °C": {"r²SCAN": -15.3, "PBEsol": -13.4, "RPBE": -12.8, "spread": 2.5}, "400 °C": {"r²SCAN": -2.5, "PBEsol": -1.4, "RPBE": -1.1, "spread": 1.4}}, "in_r²SCAN": {"start's_distance_from_the_void_Å": 0.5, "at_the_start": {"neighbours": {"C": {"count": 4, "shortest_Å": 2.38, "mean_Å": 2.65}, "Mo": {"count": 13, "shortest_Å": 2.55, "mean_Å": 3.09}}, "charge_e": 0.46, "volume_Å³": 12.0, "moment_μB": 0.0, "atoms_near": "C -0.01 2.37 -0.22; Mo -1.01 -2.33 0.21; C 1.35 -2.05 -0.86; C -0.08 -1.64 2.11; Mo 2.42 -0.18 -1.28; Mo 1.15 0.07 2.50; Mo -0.10 -1.54 -2.30; Mo -1.74 -0.01 2.17; Mo -2.14 1.78 -0.34; C -2.63 -1.18 0.52; Mo 0.41 1.94 -2.16; Mo 1.90 -2.25 1.19; Mo 2.02 2.43 0.42; Mo -0.59 2.75 1.75; Mo -2.95 -0.80 -1.66"}, "host_atoms_displaced_over_1_Å_at_the_start": {"C": 1}, "rise_in_the_cell's_pressure_on_insertion_GPa": 4.39, "estimated_change_at_a_relaxed_volume_eV": {"solution_energy": -0.29, "barrier": 0.0}, "at_the_top": {"neighbours": {"C": {"count": 3, "shortest_Å": 2.39, "mean_Å": 2.78}, "Mo": {"count": 14, "shortest_Å": 2.47, "mean_Å": 3.27}}, "charge_e": 0.46, "volume_Å³": 13.1, "moment_μB": 0.0, "atoms_near": "C 0.40 1.87 1.43; Mo 0.31 -2.25 -0.96; Mo -1.83 1.31 1.47; Mo 1.50 2.27 -0.66; Mo 2.77 -0.68 0.20; C 2.39 0.48 -1.53; Mo -1.32 0.72 -2.52; Mo -2.62 -1.34 -0.31; C 1.71 -2.48 0.59; Mo -0.42 -2.61 1.64; C 0.24 2.32 -2.27; Mo 1.35 -0.94 -2.98; C -2.23 -1.78 1.89; Mo 1.32 -0.14 3.22"}, "moving_most_across_the_top": "the guest", "at_the_end": {"neighbours": {"C": {"count": 5, "shortest_Å": 2.48, "mean_Å": 2.87}, "Mo": {"count": 15, "shortest_Å": 2.59, "mean_Å": 3.32}}, "charge_e": 0.52, "volume_Å³": 13.2, "moment_μB": 0.0}, "jump_Å": 2.15, "neighbours_left_behind": 7, "other_atoms_that_moved_over_1_Å": ["C 1.4", "Mo 1.3", "Mo 1.3", "C 1.2", "Mo 1.2"], "band": [[0.0, 0.0], [0.1, 0.16], [0.1, 0.23], [0.4, 0.71], [1.0, 1.55], [1.6, 1.93], [1.9, 1.68], [1.8, 1.77], [1.9, 1.62], [2.0, 1.34], [2.1, 1.22]], "other_bands'_tops_eV": ["3.79"], "moved_with_spin": false, "rise_in_the_cell's_pressure_from_start_to_top_GPa": 0.04}}, {"cell": 2, "no_barrier": "The guest was still finding lower places when its search ended. That sets no bound on its barrier.", "solution_energy_eV": {"r²SCAN": 4.83, "PBEsol": 4.77, "RPBE": 5.28}, "in_r²SCAN": {"start's_distance_from_the_void_Å": 4.9, "at_the_start": {"neighbours": {"C": {"count": 4, "shortest_Å": 2.58, "mean_Å": 2.73}, "Mo": {"count": 14, "shortest_Å": 2.67, "mean_Å": 3.26}}, "charge_e": 0.53, "volume_Å³": 13.2, "moment_μB": 0.0, "atoms_near": "C -1.61 -0.66 -1.91; C 1.32 -1.21 1.89; Mo -1.82 0.14 1.95; Mo 2.60 -0.27 0.71; C 2.16 1.69 -0.28; Mo -2.20 1.40 -1.01; Mo 1.48 1.16 -2.16; Mo -0.16 -2.45 -1.57; C -0.32 2.13 -2.05; Mo 0.29 3.15 -0.28; Mo 1.17 0.73 2.92; Mo -2.66 -1.81 -0.53; Mo 0.88 -3.06 0.86; Mo -1.69 2.68 1.45"}, "host_atoms_displaced_over_1_Å_at_the_start": {"C": 1, "Mo": 1}, "rise_in_the_cell's_pressure_on_insertion_GPa": 3.93, "estimated_change_at_a_relaxed_volume_eV": {"solution_energy": -0.22}}}, {"cell": 2, "took_the_site_of_a_host_atom": "Mo", "solution_energy_eV": {"r²SCAN": 6.42, "PBEsol": 6.69, "RPBE": 6.74}, "barrier_eV": {"r²SCAN": 2.02, "PBEsol": 1.76, "RPBE": 1.71}, "top_over_the_element_eV": {"r²SCAN": 8.45, "PBEsol": 8.45, "RPBE": 8.45}, "end_over_start_eV": {"r²SCAN": 0.83, "PBEsol": 0.77, "RPBE": 0.69}, "log10_of_the_hop's_rate_per_s": {"100 °C": {"r²SCAN": -14.4, "PBEsol": -10.9, "RPBE": -10.2, "spread": 4.2}, "400 °C": {"r²SCAN": -2.0, "PBEsol": -0.1, "RPBE": 0.3, "spread": 2.3}}, "in_r²SCAN": {"start's_distance_from_the_void_Å": 1.6, "at_the_start": {"neighbours": {"C": {"count": 6, "shortest_Å": 2.36, "mean_Å": 2.84}, "Mo": {"count": 13, "shortest_Å": 2.72, "mean_Å": 3.22}}, "charge_e": 0.59, "volume_Å³": 13.3, "moment_μB": 0.0, "atoms_near": "C 1.81 -0.92 -1.20; C -0.59 1.43 1.98; Mo 1.45 0.25 2.28; C -0.95 0.92 -2.42; Mo -1.93 2.06 0.29; Mo -1.48 -0.31 2.51; C 2.30 1.72 0.92; Mo 0.77 -0.35 -2.91; Mo 0.83 -2.70 -1.24; Mo -2.17 -0.68 -2.11; C 0.07 -1.54 2.77; Mo -2.90 -1.22 0.37; C 0.98 -2.98 0.74; Mo 3.12 0.64 -0.99; Mo 1.66 2.80 -0.79; C -0.55 -1.95 -2.73; C -0.45 3.52 -0.16; C -3.41 0.76 -0.63; Mo -0.98 -3.20 1.21; Mo 2.89 -2.06 0.42; Mo -0.44 2.81 -2.18"}, "host_atoms_displaced_over_1_Å_at_the_start": {"Mo": 1}, "rise_in_the_cell's_pressure_on_insertion_GPa": 5.73, "estimated_change_at_a_relaxed_volume_eV": {"solution_energy": -0.48, "barrier": -0.22}, "at_the_top": {"neighbours": {"C": {"count": 3, "shortest_Å": 2.39, "mean_Å": 2.55}, "Mo": {"count": 16, "shortest_Å": 2.7, "mean_Å": 3.38}}, "charge_e": 0.58, "volume_Å³": 13.8, "moment_μB": 0.0, "atoms_near": "C 0.90 -0.41 2.17; C 0.10 -0.22 -2.46; Mo -2.56 -0.87 0.03; C 1.35 2.44 -0.03; Mo 0.92 1.75 -2.19; Mo 1.85 1.43 1.85; Mo -0.81 0.92 2.85; Mo -1.15 -2.02 -2.09; Mo 1.77 -1.35 -2.34; Mo 2.94 1.18 -0.66; Mo -0.04 -2.16 2.46; Mo -1.74 0.86 -2.70; C 2.65 -2.07 -0.45; Mo -0.26 3.35 1.07; Mo -1.33 -3.29 0.45"}, "moving_most_across_the_top": "Mo, 2.7 Å from the guest", "at_the_end": {"neighbours": {"C": {"count": 5, "shortest_Å": 2.55, "mean_Å": 2.87}, "Mo": {"count": 15, "shortest_Å": 2.95, "mean_Å": 3.36}}, "charge_e": 0.62, "volume_Å³": 14.5, "moment_μB": 0.0}, "jump_Å": 2.67, "neighbours_left_behind": 9, "other_atoms_that_moved_over_1_Å": ["Mo 3.1", "C 1.5", "Mo 1.3", "Mo 1.0"], "band": [[0.0, 0.0], [0.2, 0.0], [0.6, 0.13], [1.0, 0.69], [1.1, 0.92], [1.2, 1.08], [1.4, 1.42], [1.8, 1.67], [1.9, 1.61], [2.0], [2.7, 0.67]], "band's_warnings": ["neb_end_point"], "other_bands'_tops_eV": ["2.44 (unfinished)"], "moved_with_spin": false, "rise_in_the_cell's_pressure_from_start_to_top_GPa": 1.19}}, {"cell": 3, "took_the_site_of_a_host_atom": "Mo", "solution_energy_eV": {"r²SCAN": 2.01, "PBEsol": 2.21, "RPBE": 2.32}, "barrier_eV": {"r²SCAN": 5.47, "PBEsol": 5.72, "RPBE": 5.43}, "top_over_the_element_eV": {"r²SCAN": 7.48, "PBEsol": 7.93, "RPBE": 7.76}, "end_over_start_eV": {"r²SCAN": 1.56, "PBEsol": 1.64, "RPBE": 1.67}, "log10_of_the_hop's_rate_per_s": {"100 °C": {"r²SCAN": -61.0, "PBEsol": -64.3, "RPBE": -60.5, "spread": 3.8}, "400 °C": {"r²SCAN": -27.8, "PBEsol": -29.7, "RPBE": -27.5, "spread": 2.2}}, "in_r²SCAN": {"start's_distance_from_the_void_Å": 1.6, "at_the_start": {"neighbours": {"C": {"count": 4, "shortest_Å": 2.5, "mean_Å": 2.62}, "Mo": {"count": 16, "shortest_Å": 2.93, "mean_Å": 3.47}}, "charge_e": 0.64, "volume_Å³": 14.3, "moment_μB": 0.0, "atoms_near": "C -1.36 0.68 -1.98; C 1.98 1.34 0.99; C -1.90 -1.00 1.58; C 1.09 -2.31 -0.96; Mo 1.31 -2.35 1.16; Mo -2.27 1.08 1.66; Mo -1.60 -1.35 -2.17; Mo 1.39 2.77 -0.35; Mo -0.29 -0.77 3.02; Mo 2.37 -0.95 -2.14; Mo 3.34 0.51 -0.33; C -0.62 1.31 3.06; Mo 0.37 0.83 -3.32; Mo -1.23 2.69 -1.77; Mo 2.48 0.02 2.56; C -2.10 -2.83 -0.72"}, "host_atoms_displaced_over_1_Å_at_the_start": {"C": 3, "Mo": 4}, "rise_in_the_cell's_pressure_on_insertion_GPa": 5.87, "estimated_change_at_a_relaxed_volume_eV": {"solution_energy": -0.5, "barrier": -0.51}, "at_the_top": {"neighbours": {"C": {"count": 3, "shortest_Å": 2.42, "mean_Å": 2.65}, "Mo": {"count": 13, "shortest_Å": 2.41, "mean_Å": 3.28}}, "charge_e": 0.48, "volume_Å³": 13.3, "moment_μB": 0.0, "atoms_near": "Mo 1.43 -0.52 1.87; C -2.16 0.40 1.00; Mo 1.90 -0.46 -1.56; Mo -0.93 2.20 -0.94; C 2.24 -1.57 0.15; C -0.41 -1.56 2.27; Mo -0.96 0.00 -2.69; Mo -2.10 -1.87 0.89; Mo -1.28 0.21 2.78; Mo -3.19 0.43 -0.75; C 1.13 2.88 -1.19; C -0.95 -2.03 -2.62"}, "moving_most_across_the_top": "the guest", "at_the_end": {"neighbours": {"C": {"count": 5, "shortest_Å": 2.48, "mean_Å": 2.78}, "Mo": {"count": 13, "shortest_Å": 2.74, "mean_Å": 3.26}}, "charge_e": 0.58, "volume_Å³": 13.7, "moment_μB": 0.0}, "jump_Å": 3.07, "neighbours_left_behind": 12, "other_atoms_that_moved_over_1_Å": ["Mo 3.0", "C 1.0"], "band": [[0.0, 0.0], [0.2, 0.28], [0.6, 0.76], [1.3, 2.27], [2.2, 4.58], [3.0, 5.53], [3.5, 5.17], [3.5, 4.65], [3.4, 3.18], [3.2, 1.85], [3.1, 1.54]], "other_bands'_tops_eV": ["5.78 (unfinished)"], "moved_with_spin": false, "rise_in_the_cell's_pressure_from_start_to_top_GPa": 2.4}}, {"cell": 3, "solution_energy_eV": {"r²SCAN": 2.98, "PBEsol": 3.04, "RPBE": 3.27}, "barrier_eV": {"r²SCAN": 3.69, "PBEsol": 3.77, "RPBE": 3.51}, "top_over_the_element_eV": {"r²SCAN": 6.67, "PBEsol": 6.81, "RPBE": 6.78}, "end_over_start_eV": {"r²SCAN": 3.32, "PBEsol": 3.42, "RPBE": 3.17}, "log10_of_the_hop's_rate_per_s": {"100 °C": {"r²SCAN": -36.9, "PBEsol": -38.0, "RPBE": -34.5, "spread": 3.5}, "400 °C": {"r²SCAN": -14.5, "PBEsol": -15.1, "RPBE": -13.1, "spread": 2.0}}, "in_r²SCAN": {"start's_distance_from_the_void_Å": 3.0, "at_the_start": {"neighbours": {"C": {"count": 6, "shortest_Å": 2.6, "mean_Å": 2.88}, "Mo": {"count": 15, "shortest_Å": 2.74, "mean_Å": 3.42}}, "charge_e": 0.61, "volume_Å³": 14.1, "moment_μB": 0.0, "atoms_near": "C -1.14 -0.65 2.25; Mo 1.06 -1.98 -1.56; C -0.60 -2.71 -0.19; C 2.62 -0.05 0.95; C 2.09 -0.24 -1.98; Mo 1.25 2.23 -1.48; C -2.88 0.14 -0.91; Mo -2.66 -1.16 0.96; Mo -1.41 0.50 -2.69; Mo -0.63 2.99 0.46; C -0.98 2.47 -1.74; Mo 1.85 1.67 1.97; Mo -1.49 1.46 2.44; Mo -0.49 -2.68 1.97; Mo 2.43 -1.96 1.68"}, "host_atoms_displaced_over_1_Å_at_the_start": {"C": 1, "Mo": 3}, "rise_in_the_cell's_pressure_on_insertion_GPa": 5.39, "estimated_change_at_a_relaxed_volume_eV": {"solution_energy": -0.42, "barrier": -0.21}, "at_the_top": {"neighbours": {"C": {"count": 4, "shortest_Å": 2.53, "mean_Å": 2.69}, "Mo": {"count": 14, "shortest_Å": 2.63, "mean_Å": 3.34}}, "charge_e": 0.59, "volume_Å³": 13.8, "moment_μB": 0.0, "atoms_near": "C 1.68 1.89 -0.19; C -1.24 -1.03 2.02; Mo -2.44 -0.98 0.19; C 1.92 -0.81 1.67; Mo 2.15 0.48 -1.84; C -1.96 -1.04 -1.95; Mo -2.00 2.32 0.27; Mo -0.47 0.48 -3.06; Mo 0.49 -2.33 2.11; Mo -0.03 1.88 2.57; Mo 0.91 -2.51 -1.85; Mo 0.64 2.58 -1.94; Mo 2.79 -1.76 -0.01; Mo 2.93 0.97 1.18; C 1.23 -0.88 -3.10"}, "moving_most_across_the_top": "Mo, 3.3 Å from the guest", "at_the_end": {"neighbours": {"C": {"count": 5, "shortest_Å": 2.67, "mean_Å": 2.78}, "Mo": {"count": 12, "shortest_Å": 2.61, "mean_Å": 3.25}}, "charge_e": 0.6, "volume_Å³": 14.0, "moment_μB": 0.0}, "jump_Å": 3.19, "neighbours_left_behind": 14, "other_atoms_that_moved_over_1_Å": ["Mo 2.8", "C 1.3", "Mo 1.2", "Mo 1.0", "Mo 1.0"], "band": [[0.0, 0.0], [0.5, 1.0], [1.1, 2.65], [1.6, 3.48], [2.91], [1.9, 2.34], [2.1, 2.51], [2.5, 3.27], [2.8, 3.68], [3.1, 3.44], [3.2, 3.27]], "moved_with_spin": false, "rise_in_the_cell's_pressure_from_start_to_top_GPa": 1.17}}], "run_times": ["a search for paths on the learned potential PET-MAD-S 1.6 (109 atoms): 6,978 s on 16 vCPUs (AMD EPYC).", "r²SCAN relaxations and elastic bands in our DFT code, for a guest in a void, 8 runs (109 atoms): 36 to 103 s each on one H100.", "searches for saddles and their ends with a learned potential, and not DFT, 8 runs (109 atoms): 2 to 77 s each on one shared H100.", "searches for lower electronic states, and single points in r²SCAN, PBEsol and RPBE, in our DFT code, 8 runs (108 to 109 atoms): 29 to 101 s each on one H100.", "a search for paths on the learned potential PET-MAD-S 1.6, 2 runs (109 atoms): 1,676 to 2,620 s each on 4 vCPUs (AMD EPYC, Intel Xeon).", "r²SCAN relaxation of an element's crystal in our DFT code (1 atoms): 8 s on 8 vCPUs (AMD EPYC).", "PBEsol relaxation of an element's crystal in our DFT code (1 atoms): 7 s on 8 vCPUs (AMD EPYC).", "RPBE relaxation of an element's crystal in our DFT code (1 atoms): 8 s on 8 vCPUs (AMD EPYC).", "searches for lower electronic states, and single points in r²SCAN, PBEsol and RPBE, in our DFT code (108 atoms): 27 s on one H200."]}